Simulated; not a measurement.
{"material": "A free film of hexagonal (P-3m1) La2O3 with (10-11) faces, 6 layers of cations thick, in a 2×1 cell, at its crystal's own lattice, with 3 × (HF taken up) on each face of the cell", "series": ["A free film of hexagonal (P-3m1) La2O3 with (10-11) faces, 6 layers of cations thick, in a 2×1 cell, at its crystal's own lattice, with both faces ended alike. What changes is the ending."], "method": "Plane-wave PAW DFT in VASP 6.6.1, with static nuclei and a 600 eV cutoff, on a neutral periodic film of La24O36F6H6 with 14 Å of vacuum and a dipole correction. It was cut from the crystal's r²SCAN+rVV10 structure (indexed on a cell of 3.927, 3.927 and 6.079 Å at 90.0°, 90.0° and 120.0°), with a face of 7.855 × 7.237 Å at 74.3°. Energies are on a 1×2 k-mesh that is shifted off Γ. Levels are on a 2×2 one with Γ, which can miss a band's edge, and so are HSE06's energies, as differences from r²SCAN+rVV10's. One-shot HSE06 is HSE06's energy and levels on r²SCAN+rVV10's orbitals, without self-consistency. There is no vibrational energy, substrate or electrode. The learned potential PET-MAD, with an electrostatic term of ours, relaxed 1343 arrangements of a face on 2 cuts of the crystal, with the inside held, and then 94 whole films. It also relaxed 2 starts made from the forms that like films take at another thickness or strain, in a smaller cell or in a like compound. With steps from PET-MAD, r²SCAN+rVV10 relaxed 5 structures, and this is the lowest that keeps the phase. The others ended +0.00, +0.01, +0.02 and +0.03 eV from it. No larger cell was searched, and no other phase unless this film or a like one fell into it. Its cations were cut only as they can be in the face's smallest cell. Every atom was free, with no symmetry. The other functionals' values are single points on that structure and on its crystal's. By our own marks, a film keeps its phase if at most a twentieth of its middle layers' bonds break, as few are new, and as vectors they lie within 0.35 Å of the crystal's on average. A bond that moves by over 1.2 Å counts as broken.", "known_errors": ["We have no measured energy for this sort of ending.", "The crystals' ionisation energies in HSE06, one-shot or self-consistent, against 9 from photoemission on oxides and GaN: 7% off on average (our mark is 10%), and 3 are too large in size; the changes between them are 71% off (mark 50%), and 24 of 27 go the right way. This missed our marks.", "A search with twice the effort, from another seed, found a lower form, by over 0.02 J/m², in 3 of 34 films with an ending or moved ions that keep their phase. The largest gain was 0.09 J/m², or 8% of their mean surface energy.", "The records give the forms so found, but a film with no such start may have missed as much.", "With hydrogen on the faces, the levels depend on which of several nearly tied arrangements is lowest. In 33 of our first 94 watered films with several forms, those within 0.1 eV of each other differed by over 0.5 eV in the vacuum's step, and by up to 1.9 eV, or 30% of an ionisation energy.", "In PBEsol, Quantum ESPRESSO's energies for each area differ from VASP's by 1.1% on average, in 82 of our bare films.", "On average over the 28 of our bare La2O3 films that had both, one-shot HSE06 differs from self-consistent HSE06 by 0.1% in the energy for each area, +0.13 eV (+2.4%) in the ionisation energy and +0.15 eV (+3.5%) in the gap."], "thickness_at_the_crystal's_density_nm": 1.78, "r²SCAN+rVV10_phase": "Of the 96 bonds that its middle has as cut, it has broken 0, and it has made 0 new. As vectors they lie 0.08 Å from the crystal's. The coordination there is 5.8. So it keeps its phase.", "energies": {"about": "The film's energy over that of its crystal and the gases, for the area of its two faces, so it's their mean. The cell takes up 6 HF, as free molecules at 0 K.", "surface_energy_J_per_m2": {"r²SCAN+rVV10": -0.946, "r²SCAN": -1.08, "PBEsol": -0.933, "LDA": -0.996, "one-shot HSE06": -1.078}, "the_compound's_usual_phase": "hexagonal (P-3m1)", "the_film's_energy_over_that_phase's_crystal_and_the_gases_meV_per_cation": {"r²SCAN+rVV10": -269.3, "r²SCAN": -307.3, "PBEsol": -265.4, "LDA": -283.5, "one-shot HSE06": -306.9}, "coverage": "5.48 × (HF taken up) per nm²", "energy_of_the_change_from_the_bare_film_eV": {"for": "each (HF taken up)", "r²SCAN+rVV10": -2.778, "r²SCAN": -2.707, "PBEsol": -2.421, "LDA": -2.632, "one-shot HSE06": -2.594, "methods_agree_on_the_sign": "yes"}}, "r²SCAN+rVV10_stress": {"about": "The film's stress beyond its crystal's, as the mean of its two faces. It's positive where a face would shrink, and x is along the cell's first axis.", "surface_stress_N_per_m": {"xx": 1.43, "yy": 1.19, "xy": 0.1}}, "levels_eV": {"the_top's_vacuum_over_the_bottom's": {"r²SCAN+rVV10": -0.22, "r²SCAN": -0.22, "PBEsol": -0.22, "LDA": -0.23}, "about_the_edges": "Against the vacuum beside each face. The film's own edges are its last filled and first empty levels, wherever in the film they lie. The crystal's edges are those of the bulk, placed by the mean potential at the middle layers' cations, so they leave out surface states and confinement.", "the_film's_own_edges": {"r²SCAN+rVV10": {"top": {"ionisation_energy": 5.98, "electron_affinity": 1.71}, "bottom": {"ionisation_energy": 6.2, "electron_affinity": 1.93}, "gap": 4.27}, "one-shot HSE06": {"top": {"ionisation_energy": 6.7, "electron_affinity": 1.17}, "bottom": {"ionisation_energy": 6.92, "electron_affinity": 1.39}, "gap": 5.53}}, "the_crystal's_edges": {"r²SCAN+rVV10": {"top": {"ionisation_energy": 6.04, "electron_affinity": 1.79}, "bottom": {"ionisation_energy": 6.26, "electron_affinity": 2.01}, "gap": 4.25}, "one-shot HSE06": {"top": {"ionisation_energy": 6.76, "electron_affinity": 1.3}, "bottom": {"ionisation_energy": 6.99, "electron_affinity": 1.52}, "gap": 5.46}}, "change_in_the_crystal's_ionisation_energy_from_the_bare_film_as_the_faces'_mean": {"r²SCAN+rVV10": 3.8, "one-shot HSE06": 3.8, "methods_agree_on_the_sign": "yes"}}, "r²SCAN+rVV10_structure": {"about": "Coordinations are Hoppe's effective ones, with their weighted bond lengths. An anion's charge is Bader's, with its hydrogens'. A face's anions are those down to 1.2 Å under its outer layer of cations. As cut, each layer has cations at more than one height, and the spacings are between the layers' mean heights, not between single planes.", "space_group_within_0.05_A": "P1", "its_cut_leaves_two_like_faces": true, "the_crystal": {"coordination": 6.0, "bond_A": 2.45, "bader_charge_e": 2.08, "anions": ["4 O on 4 cations at 2.38 Å, -1.36 e", "2 O on 6 cations at 2.71 Å, -1.43 e"]}, "layers_of_cations_from_the_top": {"coordination": [6.5, 6.2, 5.6, 6.0, 6.2, 5.9], "bond_A": [2.482, 2.439, 2.433, 2.452, 2.439, 2.445], "bader_charge_e": [2.19, 2.09, 2.07, 2.08, 2.1, 2.17]}, "spacings_between_them_A": [3.101, 2.899, 3.002, 2.905, 3.119], "their_changes_from_the_crystal's_percent": [4.5, -2.3, 1.2, -2.1, 5.1], "each_face's_anions_and_any_foreign_ones_inside": {"top": ["2 F on 2 cations at 2.45 Å, -0.81 e", "1 F on 4 cations at 2.62 Å, -0.83 e", "3 O on 4 cations at 2.43 Å, -1.36 e", "1 OH on 2 cations at 2.50 Å, -0.78 e", "2 OH on 3 cations at 2.55 Å, -0.74 e"], "bottom": ["2 F on 2 cations at 2.42 Å, -0.82 e", "1 F on 4 cations at 2.63 Å, -0.84 e", "1 O on 3 cations at 2.28 Å, -1.32 e", "2 O on 4 cations at 2.40 Å, -1.35 e", "1 OH on 2 cations at 2.66 Å, -0.76 e", "1 OH on 3 cations at 2.56 Å, -0.75 e", "1 OH on 4 cations at 2.65 Å, -0.78 e"]}, "cell_A": [[7.855, 0.0, 0.0], [1.964, 6.965, 0.0], [0.0, 0.0, 35.0]], "fractional_positions": {"H": "0.1995 0.1990 0.8002; 0.0721 0.6566 0.7311; 0.6033 0.6010 0.7272; 0.4357 0.5491 0.2604; 0.6651 0.3386 0.2477; 0.5713 0.5673 0.2001", "O": "0.2120 0.1566 0.7741; 0.5709 0.7188 0.7122; 0.0660 0.7476 0.7106; 0.2560 0.0341 0.6981; 0.7324 0.0269 0.6938; 0.9142 0.3597 0.6877; 0.5964 0.6120 0.6211; 0.1012 0.6080 0.6209; 0.2624 0.9482 0.6167; 0.7681 0.9426 0.6150; 0.4385 0.2548 0.6108; 0.9375 0.2535 0.6085; 0.4509 0.2038 0.5318; 0.9510 0.2036 0.5303; 0.6235 0.5092 0.5302; 0.1253 0.5100 0.5300; 0.2877 0.8583 0.5293; 0.7875 0.8557 0.5285; 0.1423 0.4371 0.4466; 0.6427 0.4370 0.4465; 0.4795 0.0889 0.4462; 0.9801 0.0862 0.4447; 0.3167 0.7405 0.4437; 0.8163 0.7409 0.4435; 0.8324 0.6854 0.3639; 0.3286 0.6843 0.3639; 0.5029 0.9888 0.3599; 0.6682 0.3350 0.3586; 0.1678 0.3349 0.3582; 0.0053 0.9865 0.3581; 0.3580 0.5765 0.2831; 0.5392 0.9086 0.2804; 0.9978 0.9019 0.2772; 0.2021 0.1747 0.2741; 0.6898 0.2242 0.2637; 0.5695 0.6239 0.2250", "F": "0.7737 0.9545 0.7717; 0.6569 0.3182 0.7485; 0.4019 0.3768 0.6895; 0.8592 0.5626 0.2852; 0.4893 0.0187 0.2035; 0.0290 0.8731 0.1998", "La": "0.4992 0.0740 0.7384; 0.9605 0.1111 0.7350; 0.3200 0.7340 0.6679; 0.8209 0.7175 0.6668; 0.1795 0.2652 0.6490; 0.6908 0.2652 0.6481; 0.5126 0.9557 0.5789; 0.0135 0.9537 0.5777; 0.3750 0.5053 0.5673; 0.8755 0.5068 0.5657; 0.2040 0.1980 0.4947; 0.7007 0.1984 0.4946; 0.5655 0.7454 0.4807; 0.0650 0.7459 0.4804; 0.3926 0.4354 0.4092; 0.8931 0.4362 0.4089; 0.2526 0.9869 0.3967; 0.7557 0.9876 0.3966; 0.5823 0.6751 0.3279; 0.0824 0.6746 0.3259; 0.4385 0.2121 0.3088; 0.9465 0.2056 0.3073; 0.2769 0.9003 0.2387; 0.7610 0.8738 0.2361"}}, "run_times": ["a crystal's r²SCAN+rVV10 relaxation in VASP, with steps from PET-MAD (5 atoms): 461 s on 8 vCPUs (AMD EPYC).", "a search of the faces with the learned potential PET-MAD, 8 runs (30 to 72 atoms): 59 to 1,229 s each on 16 vCPUs (AMD EPYC, Intel Xeon).", "a film's r²SCAN+rVV10 relaxation in VASP, with steps from PET-MAD (30 atoms): 2,874 s on 16 vCPUs (AMD EPYC).", "a film's r²SCAN+rVV10 relaxation in VASP, with steps from PET-MAD, 5 runs (72 atoms): 1,529 to 2,039 s each on 32 vCPUs (Intel Xeon).", "relaxations with the learned potential PET-MAD, 4 runs (30 to 72 atoms): 32 to 60 s each on 8 vCPUs (AMD EPYC, Intel Xeon).", "a film's single points in VASP, in r²SCAN+rVV10, r²SCAN, PBEsol and the LDA, with Bader's charges by critic2 (72 atoms): 1,836 s on 32 vCPUs (AMD EPYC).", "a film's one-shot HSE06 single point in VASP, after one in r²SCAN+rVV10 (72 atoms): 2,205 s on 32 vCPUs (Intel Xeon).", "a crystal's single points in VASP, in r²SCAN+rVV10, r²SCAN, PBEsol and the LDA, with Bader's charges by critic2, 3 runs (5 to 10 atoms): 186 to 269 s each on 8 vCPUs (AMD EPYC, Intel Xeon).", "a crystal's one-shot HSE06 single point in VASP, after one in r²SCAN+rVV10, 3 runs (5 to 10 atoms): 155 to 220 s each on 8 vCPUs (AMD EPYC, Intel Xeon).", "a film's single points in VASP, in r²SCAN+rVV10, r²SCAN, PBEsol and the LDA, with Bader's charges by critic2 (30 atoms): 945 s on 16 vCPUs (Intel Xeon).", "a film's one-shot HSE06 single point in VASP, after one in r²SCAN+rVV10 (30 atoms): 636 s on 16 vCPUs (Intel Xeon).", "a film's HSE06 single point in VASP, after one in r²SCAN+rVV10 (30 atoms): 6,887 s on 32 vCPUs (AMD EPYC).", "a crystal's HSE06 single point in VASP, after one in r²SCAN+rVV10 (5 atoms): 1,092 s on 16 vCPUs (Intel Xeon).", "a molecule's r²SCAN+rVV10 relaxation in VASP, and its single points in the other functionals (2 atoms): 496 s on 16 vCPUs (AMD EPYC)."]}